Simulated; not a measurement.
{"material": "P6₃/mmc V₂AlC(0001) on Fm-3m Cu(111)", "family": "joints between two conductors", "design": {"substrate": "Cu", "film": "V2AlC", "fit": 1}, "method": "One abrupt interface between two stoichiometric slabs in vacuum, at 0 K, with the film strained to the substrate. Indices are on the axes of each space group's standard setting. Each crystal was relaxed beforehand in r²SCAN+rVV10 in VASP. The learned potential PET-MAD ranked its faces and endings, and with D3 chose the arrangement, and but for magnetic metals and some other magnets set the film's thinning and inner displacements and each slab's far face, which DFT holds as they are. r²SCAN+rVV10 in our DFT code (PAW, 480 eV, dipole correction) relaxed up to 6 Å on each side of the interface, and the same atoms of each slab alone, for up to three pairs of endings. The values are those of the pair with the highest work of separation less the cost of its two cuts, which is the potential's less what the bare slabs gain in DFT.", "check_against_measurements": {"summary": "The works were compared with published values for 30 pairs. The 6 pairs of solid elements, whose values rest on estimated surface energies, were 0.27 J/m² off (root mean square), but the 24 of a metal on a carbide, nitride or boride, mostly measured as liquid drops and then raised by 28% (the median by which the solid metals' calculated surface energies exceed their liquids' measured surface tensions), were 1.3 J/m² too high on average, and their differences hardly beat predicting none (1.15 against 1.26 J/m²). The work functions of 41 faces, nearly all of elements, were 0.31 eV off, and 0.11 eV too low on average. Works between other compounds, and the distance, are unchecked. About a fifth of the library was added after this comparison: most of its magnets, ordered alloys and semimetals, every crystal of over 24 atoms, and those with Pr, Nd or a noble gas.", "properties": {"work of separation": {"bar": "missed, with an error in a change of 1.18 J/m², against a bar of 0.45 and 1.44 for predicting no change", "least_change_taken_as_resolved": "1.45 J/m²"}, "contact potential": {"bar": "missed, with an error in a change of 0.41 eV, against a bar of 0.30 and 0.82 for predicting no change", "least_change_taken_as_resolved": "0.45 eV"}}}, "warnings": ["Nothing tests how far the two crystals would react in time, or whether this interface could be grown. Other faces, endings or oxygen contents can give very different values."], "substrate": {"formula": "Cu", "space_group": "Fm-3m", "lattice_lengths_A": [3.569, 3.569, 3.569], "face": "(111)", "cells_in_the_ending": 1, "outer_planes_before_relaxing": "Cu, Cu at 2.1 Å", "bare_work_function_eV": 4.93}, "film": {"formula": "V2AlC", "space_group": "P6_3/mmc", "lattice_lengths_A": [2.88, 2.88, 13.097], "face": "(0001)", "cells_in_the_ending": 1, "outer_planes_before_relaxing": "V, C at 1.1 Å, V at 2.3 Å", "on_the_relaxed_bare_face": "each element's outermost atom lies at a depth of 0.0 Å for V, 1.0 Å for C and 4.3 Å for Al", "note": "The lattice lengths are the unstrained crystal's, and the bare levels the strained film's.", "bare_work_function_eV": 4.87}, "fit": "3 cells of V₂AlC(0001) on 4 of Cu(111), with [01-10] along [10-1], in 22.1 Å² and 48 atoms; the film is strained by +1.2% and +1.2% in the plane and −0.8% along its normal", "values": {"work_of_separation_J_per_m2": 4.24, "shortest_distance_across_A": 2.43, "contact_potential_eV": -0.06}, "standard_errors": {}, "definitions": {"work_of_separation_J_per_m2": "The energy to part the interface into two relaxed slabs, with the film still strained.", "shortest_distance_across_A": "The shortest distance between an atom of the substrate and one of the film.", "contact_potential_eV": "The film's work function less the substrate's, on the bare faces that join."}, "search": ["the learned potential PET-MAD, with D3's dispersion, relaxed 32 placings of 2 pairs of endings, and has a work of separation of 4.85 J/m² for this one", "V₂AlC ends, before relaxing and in one cell of its face, in V, C at 1.1 Å, V at 2.3 Å"], "other_endings": ["in the same DFT with V₂AlC ending in Al, V at 2.1 Å, which ranks 0.66 J/m² behind: contact potential −0.68 eV and work of separation 3.51 J/m², with a bare work function of 4.25 eV for V₂AlC and Al–Cu nearest across (its joined cell's furthest atom, of Cu, moved 0.16 Å)"], "bonding": "shortest distance across 2.43 Å (V–Cu, the film's atom first); contacts within 1.17 times their covalent radii and 0.7 Å of both atoms' shortest: V–Cu 54.4 per nm² at 2.43–3.07 Å", "structure": {"cell_A": [[5.048, 0.0, 0.0], [-2.524, 4.372, 0.0], [0.0, 0.0, 38.4]], "symbols": "Cu Cu Cu Cu Cu Cu Cu Cu Cu Cu Cu Cu Cu Cu Cu Cu Cu Cu Cu Cu Cu Cu Cu Cu Al V C V Al V C V Al V C V Al V C V Al V C V Al V C V", "substrate_atoms": 24, "positions_from_the_learned_potential_A": [[1.26, 0.72, 7.56], [-0.0, 1.45, 9.59], [0.0, 0.0, 11.62], [1.27, 0.72, 13.65], [0.03, 1.46, 15.69], [-0.0, 0.01, 17.78], [0.0, 2.91, 7.56], [-1.26, 3.64, 9.59], [-1.26, 2.19, 11.62], [0.0, 2.92, 13.65], [-1.28, 3.62, 15.69], [3.85, 2.07, 17.74], [3.79, 0.72, 7.56], [2.52, 1.45, 9.59], [2.53, 0.0, 11.62], [3.79, 0.74, 13.65], [2.52, 1.47, 15.69], [2.39, 0.01, 17.74], [2.52, 2.91, 7.56], [1.26, 3.64, 9.59], [1.27, 2.19, 11.62], [2.51, 2.92, 13.65], [1.24, 3.68, 15.69], [1.33, 2.31, 17.74], [4.2, 1.47, 30.84], [3.35, 2.92, 28.65], [-0.02, 2.92, 27.54], [4.19, 1.46, 26.42], [3.35, 2.92, 24.28], [4.18, 1.48, 22.14], [-0.02, 2.92, 21.0], [3.32, 2.96, 19.94], [1.67, 2.92, 30.84], [3.35, 0.0, 28.65], [5.03, 0.01, 27.54], [1.66, 2.92, 26.42], [3.35, 0.0, 24.28], [1.66, 2.91, 22.14], [5.03, 0.01, 21.08], [3.4, 0.01, 19.94], [1.67, 0.01, 30.84], [0.83, 1.46, 28.65], [2.51, 1.46, 27.54], [1.66, 0.01, 26.42], [0.82, 1.46, 24.28], [1.68, 0.01, 22.14], [2.51, 1.46, 21.0], [0.8, 1.42, 19.94]], "relaxed_positions_A": [[1.26, 0.72, 7.56], [-0.0, 1.45, 9.59], [0.0, 0.0, 11.62], [1.28, 0.72, 13.66], [0.05, 1.44, 15.72], [0.01, -0.01, 17.82], [0.0, 2.91, 7.56], [-1.26, 3.64, 9.59], [-1.26, 2.19, 11.62], [0.01, 2.91, 13.67], [-1.27, 3.61, 15.72], [3.88, 2.06, 17.77], [3.79, 0.72, 7.56], [2.52, 1.45, 9.59], [2.53, 0.0, 11.62], [3.8, 0.73, 13.66], [2.55, 1.45, 15.72], [2.4, 0.0, 17.77], [2.52, 2.91, 7.56], [1.26, 3.64, 9.59], [1.27, 2.19, 11.62], [2.53, 2.92, 13.66], [1.27, 3.67, 15.72], [1.36, 2.3, 17.78], [4.21, 1.45, 30.88], [3.36, 2.91, 28.69], [-0.01, 2.91, 27.58], [4.2, 1.45, 26.46], [3.36, 2.91, 24.32], [4.19, 1.46, 22.17], [-0.0, 2.91, 21.03], [3.33, 2.96, 19.98], [1.68, 2.91, 30.88], [3.36, -0.01, 28.69], [5.04, -0.01, 27.58], [1.67, 2.91, 26.46], [3.36, -0.01, 24.32], [1.67, 2.9, 22.18], [5.04, -0.0, 21.12], [3.42, -0.0, 19.98], [1.68, -0.0, 30.88], [0.83, 1.45, 28.69], [2.52, 1.45, 27.58], [1.67, -0.01, 26.46], [0.83, 1.45, 24.32], [1.69, -0.01, 22.17], [2.52, 1.45, 21.03], [0.81, 1.41, 19.99]], "largest_force_eV_per_A": 0.014}, "run_times": ["structure search with the learned potential PET-MAD and D3 (48 atoms): 91 s on 16 vCPUs (AMD EPYC).", "r²SCAN+rVV10 relaxation of a slab in our DFT code, 5 runs (24 to 48 atoms): 20 to 75 s each on 16 vCPUs (AMD EPYC).", "r²SCAN+rVV10 single point of a slab in our DFT code, 5 runs (24 to 48 atoms): 16 to 133 s each on 16 vCPUs (AMD EPYC, Intel Xeon)."]}